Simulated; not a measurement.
{"formula": "Ba2GaIrO6", "space_group": "Fm-3m", "property": "band gap", "method": {"name": "HSE06, without phonons or spin–orbit coupling", "program": "dft", "known_error": "In our one test on a magnet of a 4d or 5d metal HSE06's gap was about 2 eV wider than the measured one, and in 44 magnetic insulators of 3d metals it missed by 0.7 eV on average."}, "notes": ["The least direct gap is taken within one spin.", "HSE06's band edges were sought on its k-mesh, at points where the ground state's bands lie at or near their edges, and where its own levels pointed to a narrower gap. So a place that symmetry doesn't fix is usually taken from those bands, and is only rough.", "HSE06 with spin–orbit coupling isn't set up here for magnets.", "Spin–orbit coupling, which is left out, may change this gap.", "An atomic sphere holds only a third to three quarters of a 4d or 5d ion's spin.", "Coordinates of k are in the reciprocal axes of the conventional cell.", "The remaining notes are on the crystal's structure and ground state.", "Without a U, r²SCAN can turn an insulating oxide or halide with moments into a metal.", "The magnetic orders were compared without spin–orbit coupling, which is strong on Ir, and can change which is lowest.", "r²SCAN can give a metal moments that are too large, or that the real one lacks, and can choose the wrong order."], "caution": "Some of these results are doubtful; see the notes after them.", "structure": {"cell": {"a": 7.992}, "sites": [["Ba", "8c", 0.25, 0.25, 0.25], ["Ga", "4a", 0, 0, 0], ["Ir", "4b", 0.5, 0.5, 0.5], ["O", "24e", 0.2509, 0, 0]], "relaxed_in": "r²SCAN", "starting_structure": "a calculated one from the Alexandria database"}, "values": {"band_gap_eV": 1.07, "gap_type": "indirect", "valence_top_at": "near k = (0.83, 0.5, 0.17)", "conduction_bottom_at": "Γ", "least_direct_gap_eV": 1.17, "least_direct_gap_at": "near k = (0.53, 0.27, 0.27)", "band_gap_with_spin_orbit_eV": null, "sizes_of_the_largest_moments_within_atomic_spheres_μB": {"Ir": 0.88, "O": 0.12}}, "ground_state": {"method": "r²SCAN", "program": "dft", "energy_above_hull_meV_per_atom": 49, "band_gap_eV": 0.0, "band_gap_with_spin_orbit_eV": 0.0, "magnetic_order": "ferromagnetic"}, "notes_on_the_results": {"notes": ["Both edges belong to the minority spin.", "HSE06's state is the lower of two that were found with the d or f orbitals filled differently, by 22 meV per atom.", "HSE06 can hold up moments and open a false gap in a compound of a 4d or 5d metal that is really a metal, as many ruthenates and molybdates are.", "The structure was relaxed as a metal's, since r²SCAN leaves it no gap.", "The remaining notes are on the crystal's structure and ground state.", "The Ir ions lie on a symmetry axis and, by a rough count from the net moment, may have their d level partly filled. Uniform strains that split it led to no clearly lower state, but no run started from a Jahn–Teller distortion that alternates from ion to ion. So r²SCAN could have missed a gap that needs such a distortion, or an order of the orbitals or charges.", "By the formula's charges, its Ir has four 5d electrons, and in an octahedron spin–orbit coupling usually leaves such an ion with no moment (J = 0). So the real crystal may well have no moments on Ir, and no order of them. In our tests K₂OsBr₆ and Ba₂YIrO₆ kept their moments even with the coupling, though both are really non-magnetic (Warzanowski et al., doi:10.1103/PhysRevB.108.125120, 2023; and Hammerath et al., arXiv:1707.06027, 2017)."]}, "run_times": {"this_property": ["HSE06 single point with band energies (10 atoms, 5×5×5 k-mesh, bands at 8 k-points, spin-polarised): 98 s on 16 vCPUs (AMD EPYC).", "PBEsol+U single point, 3 runs (10 atoms, 3×3×3 k-mesh, spin-polarised): 6 to 42 s each on 4 vCPUs (Intel Xeon), summing to 57 s.", "PBEsol+U search for the lowest filling of the orbitals (10 atoms, 3×3×3 k-mesh, spin-polarised, light settings): 59 s on 4 vCPUs (Intel Xeon).", "PBEsol+U single point (10 atoms, 3×3×3 k-mesh, spin-polarised): 7 s on 4 vCPUs (Intel Xeon).", "HSE06 single point with band energies, 4 runs (10 atoms, 5×5×5 k-mesh, spin-polarised): from 27 s (bands at 14 k-points) to 67 s (bands at 15 k-points) on 16 vCPUs, summing to 3.2 min.", "Together these used 86 vCPU-minutes."]}}